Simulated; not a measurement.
{"formula": "Zr5Al2Sb", "space_group": "I4/mcm", "property": "relaxed structure and formation energy", "method": {"name": "r²SCAN", "program": "dft", "known_error": "On alloys and other crystals with few anions or none in our tests, it missed measured formation enthalpies by 0.05 eV per atom and volumes by 1.5% on average. Its competing phases and elements may have used any of our builds. Put on one zero, their energies agreed within 0.13 meV per atom in nine of ten, but about one magnetic run in fifty ended in another state."}, "notes": ["A learned potential took the relaxation's first steps, and DFT finished it. No distortion of lower symmetry was looked for, except any that an order of spins or orbitals brings, so the crystal may be unstable against one.", "The values with spin–orbit coupling rest on a further run, with no atom moved. All the others leave it out.", "The hull is built from a list of measured and predicted phases of these elements, in the same method. Most of those were relaxed by a learned potential and then loosely by DFT, which in a few left the potential's cell as it was.", "In our tests the cohesive energies of 22 transition metals missed by 0.4 eV per atom on average, and a compound carries its elements' errors in proportion.", "The states at the Fermi level are averaged over about 0.1 eV.", "A label such as Zr1 counts that element's sites, in the structure's order.", "The formation energy is relative to ω-Zr (lower in r²SCAN than its usual form), fcc Al and rhombohedral Sb.", "Our list of phases has no other structure of this formula, so none was compared."], "structure": {"cell": {"a": 7.342, "c": 12.586}, "sites": [["Zr", "4c", 0, 0, 0], ["Zr", "16l", 0.1604, 0.6604, 0.1514], ["Al", "8h", 0.3684, 0.8684, 0], ["Sb", "4a", 0, 0, 0.25]], "relaxed_in": "r²SCAN", "before_relaxation": {"source": "a calculated one from the Alexandria database", "space_group": "I4/mcm", "cell": {"a": 7.357, "c": 12.573}, "sites": [["Zr", "4c", 0, 0, 0], ["Zr", "16l", 0.1595, 0.6595, 0.152], ["Al", "8h", 0.3673, 0.8673, 0], ["Sb", "4a", 0, 0, 0.25]]}}, "values": {"formation_energy_eV_per_atom": -0.56, "energy_above_hull_meV_per_atom": 43, "cohesive_energy_eV_per_atom": 5.33, "band_gap_eV": 0.0, "states_at_fermi_level_per_eV_per_atom": 0.97, "unenhanced_sommerfeld_coefficient_mJ_per_K2_per_mol_of_atoms": 2.28, "density_g_per_cm3": 6.19, "volume_Å3_per_atom": 21.2, "magnetic_order": "none", "formation_energy_with_spin_orbit_eV_per_atom": -0.56, "band_gap_with_spin_orbit_eV": 0.0, "states_at_fermi_level_with_spin_orbit_per_eV_per_atom": 0.97, "dimensions_of_bonding": 3, "is_polar": false, "nearest_neighbours_Å": {"Al–Al": 2.73, "Zr–Al": 2.87, "Zr–Sb": 3.02}, "neighbours": {"Zr1": "4 Al at 2.87 Å, 2 Sb at 3.15 Å and 8 Zr at 3.35 Å", "Zr2": "3 Al at 2.88 Å, 2 Sb at 3.02 Å and 6 Zr at 3.10 to 3.42 Å", "Al": "1 Al at 2.73 Å and 8 Zr (2 at 2.87 and 6 at 2.88 Å)", "Sb": "10 Zr (8 at 3.02 and 2 at 3.15 Å)"}, "lowest_mixture_of_other_formulas": [{"formula": "Zr5AlSb2", "space_group": "I4/mcm", "share_of_atoms": 0.5, "formation_energy_eV_per_atom": -0.755, "structure_is_from": "our own calculations"}, {"formula": "Zr4Al3", "space_group": "P6/mmm", "share_of_atoms": 0.35, "formation_energy_eV_per_atom": -0.512, "structure_is_from": "the Materials Project"}, {"formula": "Zr3Al", "space_group": "Pm-3m", "share_of_atoms": 0.15, "formation_energy_eV_per_atom": -0.309, "structure_is_from": "the Materials Project"}], "energy_above_that_mixture_meV_per_atom": 43}, "notes_on_the_results": {"notes": ["The relaxed crystal is itself among the listed phases, one from Alexandria.", "No lower state came from starting with parallel or opposed spins."]}, "run_times": {"relaxation_and_ground_state": ["The learned potential PET-MAD, first guess at the structure, which DFT may not use (16 atoms): 13 s on 4 vCPUs (AMD EPYC).", "r²SCAN single point, 8 runs (16 atoms): from 13 s (128 k-points, light settings) to 38 s (128 k-points, spin-polarised, light settings) on 4 vCPUs (AMD EPYC), summing to 3.7 min.", "r²SCAN single point, 8 runs (16 atoms, 128 k-points, spin-polarised, light settings): 10 to 29 s each on 16 vCPUs (AMD EPYC), summing to 2.9 min.", "r²SCAN relaxation (16 atoms, 5×5×5 k-mesh, 6 steps): 14 s on 16 vCPUs (AMD EPYC).", "r²SCAN single point with band energies (16 atoms, 128 k-points, bands at 70 k-points): 9 s on 16 vCPUs (AMD EPYC).", "r²SCAN single point with density of states (16 atoms, 75 k-points, 600-point k-mesh for the density of states): 12 s on 16 vCPUs (AMD EPYC).", "r²SCAN+SOC single point with density of states (16 atoms, 75 k-points, 600-point k-mesh for the density of states): 30 s on 16 vCPUs (AMD EPYC).", "Together these used 79 vCPU-minutes."]}}